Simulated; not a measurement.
{"formula": "Bi", "space_group": "Cmmm", "property": "Bader charges", "method": {"name": "r²SCAN+rVV10, with Bader's analysis of the density", "program": "our DFT code", "known_error": "In our tests on over 100 crystals, our DFT code's and VASP's mean charges of an element differed by 0.01 e in the median, and by about 0.3 e at most, in perchlorates, where our DFT code's match a calculation with all the electrons."}, "notes": ["A Bader charge is not an oxidation state: in a salt it's usually smaller, and in an alloy it also counts how the atoms share the space.", "Our own script averages the atoms' charges, and gives any maximum of the density on a bond between two like atoms of a non-metal or metalloid to those atoms.", "Electrons between the atoms, as in an electride, count as an atom's unless the density has a maximum there.", "The values leave out spin–orbit coupling."], "structure": {"cell": {"a": 4.571, "b": 13.702, "c": 6.522}, "sites": [["Bi", "4k", 0, 0, 0.2384], ["Bi", "8n", 0, 0.3339, 0.2596]], "relaxed_in": "r²SCAN+rVV10", "starting_structure": "a calculated one from the Open Quantum Materials Database"}, "values": {"mean_charges_e": {"Bi": 0.0}, "mean_basin_volumes_Å3": {"Bi": 34.0}}, "ground_state": {"method": "r²SCAN+rVV10", "program": "our DFT code", "energy_above_hull_meV_per_atom": 53, "magnetic_order": "none"}, "notes_on_the_results": {"notes": ["The remaining notes are on the crystal's structure and ground state.", "The crystal's relaxation began in space group C2/m with 6 atoms in the primitive cell, and ended within 0.03 Å of the higher symmetry of space group Cmmm.", "The crystal lies 53 meV per atom above another structure of this formula, a measured one (COD 9009658) in space group R-3m."]}, "run_times": {"this_property": ["Our DFT code, r²SCAN+rVV10 single point with Bader charges (6 atoms, 480 k-points): 10 s on 16 vCPUs (AMD EPYC)."]}}